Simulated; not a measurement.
{"material": "amorphous Al₀.₉Zr₀.₁O₁.₃₃N₀.₁₅ on SiGe", "family": "amorphous insulators on silicon, germanium and other cubic channels", "design": {"channel": "SiGe", "host": "Al", "guest": "Zr", "share": 0.1, "nitrogen": 0.1}, "what": "one cell of amorphous Al₀.₉Zr₀.₁O₁.₃₃N₀.₁₅", "formula": "Al45Zr5N7O67", "method": "Quenched from the melt with the learned potential PET-MAD, which also gave the vibrations, and relaxed with its cell in r²SCAN (our DFT code). The gap with vibrations is from one snapshot, so its difference from the gap at rest is noisy. A gap is at Γ. It passes over one filled level for every 20 anions, and up to as many empty ones that are spread over fewer than ten atoms. The number of empty levels that are passed over is 1 in r²SCAN, 1 in HSE06, and in dielectric-dependent PBE0 1 at rest and 0 in the snapshot. So those four gaps may not all end on the same level. With no empty level passed over in each, and the same filled ones, the gaps would be 4.00, 5.04, 6.48 and 6.28 eV. Our DFT code is version 0.2.0, and VASP is version 6.6.1, in our patched build r10. PET-MAD gives forces in two ways, as the gradient of its energy and by a quicker direct prediction, which needn't agree with it. This cell was quenched with the gradient, and the glasses in the method's own check against measurements with the direct forces. The optical permittivity is from r²SCAN in VASP.", "check_against_measurements": {"summary": "This method failed its check, against internal photoemission from one group on 12 channels and photoemission from seven groups on silicon. Between channels, a change in the insulator's conduction edge over the channel's valence edge was 0.68 eV off (root mean square), where 0.5 was allowed and predicting no change gives 0.70. A change of insulator was 0.69 eV off for electrons, against 0.64, and 0.87 for holes, against 0.92. Without silica, both were about twice as far off as predicting no change. Against internal photoemission, the conduction edges of insulators other than silica lay 0.5 eV too low on silicon, on average, and 0.5 eV too high on germanium. Barriers for holes were 0.7 eV too high on average, and Al₂O₃'s and HfO₂'s on silicon 0.9 to 2.3 eV too high. Nine of the alloy channels weren't compared, SiGe among them. The channel's gap, which the barrier for electrons subtracts, is unchecked, as are the density, the permittivity and the bonds.", "properties": {}}, "caveats": ["By our own rule, a cell is partly crystallised if its cations' strongest Bragg peak is over half a perfect crystal's. Glassy ones have 0.15 to 0.4 of it, and some lie between.", "The hybrid's gaps of these glasses can miss those of real films by about 2 eV either way. Silica's is 9.9 eV against a measured 8.9 (Afanas'ev and Stesmans, 2000)."], "quench_ps": 13.8, "partly_crystallised": false, "density_g_cm3": 3.372, "optical_permittivity_zz": 3.102, "gap_ev": {"r2scan": 4.421, "hse06": 5.419, "dielectric_dependent_pbe0": 6.854, "dielectric_dependent_pbe0_with_vibrations": 6.285}, "cations": {"Al": {"anions_around": 4.533, "median_bond_angstrom": 1.823}, "Zr": {"anions_around": 6.0, "median_bond_angstrom": 2.149}}, "largest_force_left_ev_angstrom": 0.038, "structure_from_learned_potential": {"lattice_angstrom": [[11.199, 0.0, 0.0], [0.0, 11.199, 0.0], [0.0, 0.0, 11.199]], "sites_fractional": [["Al", 0.2123, 0.3923, 0.2823], ["Al", 0.0437, 0.5844, 0.6828], ["O", 0.5431, 0.7171, 0.9333], ["Al", 0.447, 0.4727, 0.7379], ["N", 0.7686, 0.7969, 0.4388], ["O", 0.5981, 0.2401, 0.4866], ["O", 0.1418, 0.5192, 0.2108], ["Al", 0.2272, 0.9127, 0.176], ["Al", 0.9484, 0.8746, 0.7507], ["O", 0.2685, 0.2581, 0.9773], ["Al", 0.9259, 0.3298, 0.3208], ["O", 0.3508, 0.4302, 0.165], ["Al", 0.1883, 0.0618, 0.6992], ["O", 0.0871, 0.8056, 0.5106], ["N", 0.1487, 0.1102, 0.5314], ["O", 0.2677, 0.6591, 0.3823], ["Al", 0.7507, 0.2034, 0.517], ["Zr", 0.2525, 0.4556, 0.016], ["O", 0.2316, 0.2446, 0.2157], ["Al", 0.9176, 0.3856, 0.82], ["O", 0.9191, 0.5826, 0.5801], ["O", 0.0496, 0.7428, 0.7408], ["O", 0.5514, 0.9715, 0.0818], ["O", 0.0258, 0.4957, 0.8055], ["Zr", 0.1767, 0.2902, 0.5445], ["Al", 0.802, 0.9519, 0.3833], ["O", 0.3524, 0.7559, 0.5746], ["O", 0.3661, 0.8491, 0.2436], ["Al", 0.1311, 0.6517, 0.2981], ["O", 0.9795, 0.6544, 0.3617], ["O", 0.9249, 0.1833, 0.2611], ["Al", 0.6481, 0.3168, 0.7521], ["Al", 0.0019, 0.0482, 0.5512], ["O", 0.2711, 0.9314, 0.675], ["O", 0.7288, 0.0895, 0.4047], ["Al", 0.7057, 0.7997, 0.5993], ["O", 0.35, 0.4186, 0.8535], ["O", 0.7249, 0.8386, 0.0034], ["Al", 0.5609, 0.872, 0.9571], ["Al", 0.8846, 0.4225, 0.5759], ["O", 0.8482, 0.0074, 0.7836], ["O", 0.8847, 0.1439, 0.5827], ["O", 0.3616, 0.9397, 0.4535], ["Al", 0.5933, 0.0256, 0.7178], ["O", 0.6331, 0.9924, 0.8709], ["Al", 0.49, 0.6734, 0.6025], ["O", 0.0443, 0.9854, 0.6897], ["Al", 0.3842, 0.7191, 0.8834], ["O", 0.459, 0.0787, 0.6475], ["O", 0.6847, 0.1583, 0.6937], ["N", 0.1722, 0.0221, 0.3017], ["O", 0.0805, 0.3063, 0.3506], ["Zr", 0.1187, 0.7336, 0.93], ["Al", 0.503, 0.3837, 0.1571], ["O", 0.5888, 0.3491, 0.288], ["Al", 0.6963, 0.4497, 0.9533], ["O", 0.2529, 0.4262, 0.4326], ["O", 0.05, 0.1197, 0.0937], ["O", 0.2772, 0.6282, 0.9843], ["Al", 0.4687, 0.2138, 0.5682], ["Al", 0.3259, 0.0084, 0.9325], ["Al", 0.4138, 0.9246, 0.6045], ["O", 0.4524, 0.6336, 0.763], ["Al", 0.2886, 0.56, 0.5071], ["O", 0.819, 0.9549, 0.2236], ["Al", 0.701, 0.4502, 0.229], ["Al", 0.0883, 0.8977, 0.3761], ["O", 0.4241, 0.5204, 0.5825], ["O", 0.5997, 0.4705, 0.8099], ["O", 0.8575, 0.8131, 0.6404], ["O", 0.0351, 0.3776, 0.5935], ["O", 0.4897, 0.0788, 0.2991], ["O", 0.9222, 0.8327, 0.9099], ["O", 0.6874, 0.1712, 0.1807], ["N", 0.8765, 0.4498, 0.2148], ["O", 0.4332, 0.1269, 0.8913], ["O", 0.609, 0.8249, 0.2489], ["O", 0.4766, 0.239, 0.0995], ["O", 0.7531, 0.6103, 0.901], ["O", 0.8525, 0.4088, 0.9629], ["Zr", 0.0947, 0.1941, 0.9496], ["Al", 0.6189, 0.6337, 0.8152], ["O", 0.6581, 0.2803, 0.907], ["Al", 0.8461, 0.7044, 0.987], ["Al", 0.278, 0.0717, 0.4225], ["Al", 0.3312, 0.1874, 0.111], ["O", 0.1815, 0.604, 0.6127], ["O", 0.5098, 0.7094, 0.4376], ["O", 0.2491, 0.7439, 0.8048], ["Al", 0.6038, 0.1846, 0.3243], ["Al", 0.7366, 0.8394, 0.1596], ["O", 0.3093, 0.0346, 0.0899], ["O", 0.1752, 0.8578, 0.0316], ["O", 0.6468, 0.6602, 0.6548], ["O", 0.407, 0.8793, 0.9084], ["O", 0.987, 0.6207, 0.0174], ["O", 0.8301, 0.3392, 0.4483], ["O", 0.1252, 0.8026, 0.2544], ["O", 0.1894, 0.0584, 0.8658], ["O", 0.9636, 0.2279, 0.8291], ["Al", 0.3681, 0.7849, 0.3989], ["Al", 0.8634, 0.6082, 0.2683], ["O", 0.0837, 0.3789, 0.021], ["O", 0.826, 0.7105, 0.1524], ["Al", 0.9268, 0.7317, 0.5064], ["N", 0.8036, 0.3525, 0.7021], ["Al", 0.4933, 0.9427, 0.2252], ["O", 0.9529, 0.9679, 0.4249], ["Al", 0.2016, 0.7747, 0.6507], ["Al", 0.6449, 0.7187, 0.3633], ["Al", 0.8295, 0.1039, 0.1659], ["Al", 0.9587, 0.4678, 0.0662], ["N", 0.5731, 0.8829, 0.6409], ["O", 0.8003, 0.0804, 0.0135], ["O", 0.3472, 0.2087, 0.471], ["O", 0.2449, 0.2256, 0.7171], ["O", 0.7131, 0.5832, 0.3215], ["Al", 0.7966, 0.9567, 0.9197], ["N", 0.6195, 0.4707, 0.0906], ["Al", 0.8482, 0.1617, 0.7357], ["O", 0.4842, 0.3092, 0.7028], ["Al", 0.3582, 0.2555, 0.8285], ["Al", 0.0919, 0.1595, 0.2473], ["Zr", 0.6086, 0.1423, 0.0116]]}, "structure_after_r2scan": {"lattice_angstrom": [[11.185, -0.079, -0.06], [-0.079, 11.01, 0.042], [-0.06, 0.042, 11.36]], "sites_fractional": [["Al", 0.2141, 0.3946, 0.2836], ["Al", 0.0451, 0.5828, 0.6831], ["O", 0.5445, 0.7138, 0.9323], ["Al", 0.448, 0.4723, 0.7375], ["N", 0.7671, 0.795, 0.4395], ["O", 0.5985, 0.2379, 0.4845], ["O", 0.1393, 0.5195, 0.2135], ["Al", 0.2247, 0.9116, 0.1764], ["Al", 0.9472, 0.8766, 0.7516], ["O", 0.2665, 0.2562, 0.9777], ["Al", 0.9276, 0.3301, 0.3232], ["O", 0.3516, 0.4353, 0.1646], ["Al", 0.1887, 0.0633, 0.6996], ["O", 0.0852, 0.8086, 0.5107], ["N", 0.149, 0.1101, 0.5308], ["O", 0.264, 0.6631, 0.384], ["Al", 0.7499, 0.1996, 0.5151], ["Zr", 0.2527, 0.453, 0.0159], ["O", 0.2299, 0.2477, 0.2131], ["Al", 0.9199, 0.3885, 0.8252], ["O", 0.919, 0.5835, 0.5825], ["O", 0.0489, 0.7445, 0.7396], ["O", 0.5526, 0.9683, 0.0806], ["O", 0.0309, 0.499, 0.8096], ["Zr", 0.1788, 0.2921, 0.5436], ["Al", 0.8013, 0.9506, 0.3803], ["O", 0.3515, 0.755, 0.5743], ["O", 0.364, 0.8475, 0.2449], ["Al", 0.128, 0.6517, 0.2999], ["O", 0.9777, 0.6533, 0.3649], ["O", 0.9263, 0.1854, 0.256], ["Al", 0.6495, 0.3176, 0.751], ["Al", 0.001, 0.0467, 0.5512], ["O", 0.2704, 0.9314, 0.6746], ["O", 0.7286, 0.0889, 0.4012], ["Al", 0.7065, 0.7994, 0.5974], ["O", 0.353, 0.4174, 0.854], ["O", 0.7268, 0.8386, 0.0031], ["Al", 0.561, 0.8705, 0.9563], ["Al", 0.8869, 0.4205, 0.5778], ["O", 0.8482, 0.01, 0.786], ["O", 0.8831, 0.1413, 0.5835], ["O", 0.3622, 0.942, 0.4546], ["Al", 0.5934, 0.0238, 0.7179], ["O", 0.6325, 0.9925, 0.87], ["Al", 0.4919, 0.678, 0.6044], ["O", 0.0433, 0.9889, 0.6909], ["Al", 0.384, 0.7155, 0.8817], ["O", 0.4598, 0.0785, 0.6477], ["O", 0.6851, 0.1582, 0.6904], ["N", 0.1739, 0.0228, 0.3019], ["O", 0.0825, 0.3046, 0.3529], ["Zr", 0.1175, 0.7313, 0.9263], ["Al", 0.5024, 0.3868, 0.1567], ["O", 0.5871, 0.3497, 0.2872], ["Al", 0.6971, 0.45, 0.953], ["O", 0.2535, 0.4302, 0.4325], ["O", 0.0526, 0.1114, 0.0953], ["O", 0.2787, 0.6261, 0.982], ["Al", 0.4702, 0.2154, 0.5675], ["Al", 0.3228, 0.0044, 0.9356], ["Al", 0.4119, 0.9245, 0.604], ["O", 0.4547, 0.6358, 0.7614], ["Al", 0.2891, 0.5654, 0.5092], ["O", 0.816, 0.9543, 0.2233], ["Al", 0.7022, 0.4479, 0.2262], ["Al", 0.0866, 0.8987, 0.375], ["O", 0.423, 0.5211, 0.5846], ["O", 0.6009, 0.4705, 0.8105], ["O", 0.8576, 0.8182, 0.6384], ["O", 0.0383, 0.3802, 0.5962], ["O", 0.489, 0.0782, 0.2939], ["O", 0.9238, 0.8332, 0.9088], ["O", 0.6863, 0.1734, 0.18], ["N", 0.8767, 0.4491, 0.2162], ["O", 0.4318, 0.1259, 0.8937], ["O", 0.6075, 0.8211, 0.2473], ["O", 0.4744, 0.2411, 0.0978], ["O", 0.7551, 0.612, 0.9001], ["O", 0.8533, 0.4088, 0.965], ["Zr", 0.0921, 0.1891, 0.9523], ["Al", 0.6211, 0.6351, 0.8138], ["O", 0.6591, 0.278, 0.9036], ["Al", 0.8477, 0.7057, 0.9893], ["Al", 0.2764, 0.0732, 0.4233], ["Al", 0.3293, 0.1874, 0.1128], ["O", 0.1808, 0.6043, 0.6127], ["O", 0.509, 0.7104, 0.4389], ["O", 0.2488, 0.74, 0.8034], ["Al", 0.6031, 0.1851, 0.3228], ["Al", 0.7333, 0.8376, 0.1574], ["O", 0.3104, 0.0324, 0.0908], ["O", 0.1773, 0.8548, 0.0307], ["O", 0.6495, 0.6576, 0.6546], ["O", 0.4065, 0.8771, 0.9097], ["O", 0.9875, 0.6209, 0.0192], ["O", 0.8334, 0.3372, 0.4503], ["O", 0.1191, 0.8034, 0.2532], ["O", 0.1891, 0.0569, 0.8656], ["O", 0.965, 0.2295, 0.8301], ["Al", 0.3683, 0.7877, 0.3986], ["Al", 0.8626, 0.6091, 0.2692], ["O", 0.0823, 0.3761, 0.0235], ["O", 0.8268, 0.7103, 0.152], ["Al", 0.9262, 0.7331, 0.5075], ["N", 0.8074, 0.3536, 0.7056], ["Al", 0.4922, 0.9407, 0.2214], ["O", 0.9522, 0.97, 0.4224], ["Al", 0.2014, 0.775, 0.6517], ["Al", 0.6426, 0.7155, 0.363], ["Al", 0.8268, 0.1051, 0.1653], ["Al", 0.9597, 0.4664, 0.0705], ["N", 0.5714, 0.879, 0.6402], ["O", 0.7998, 0.0834, 0.0147], ["O", 0.348, 0.2115, 0.4711], ["O", 0.2468, 0.2256, 0.7158], ["O", 0.7125, 0.5812, 0.3195], ["Al", 0.797, 0.9599, 0.9202], ["N", 0.6227, 0.4684, 0.0887], ["Al", 0.8488, 0.1657, 0.7341], ["O", 0.4871, 0.3104, 0.7], ["Al", 0.3557, 0.2536, 0.8309], ["Al", 0.0916, 0.159, 0.2464], ["Zr", 0.6061, 0.1446, 0.0123]]}, "run_times": ["r²SCAN and HSE06 on the channel's crystal in our DFT code (8 atoms): 40 s on 16 vCPUs (AMD EPYC).", "melt and quench of the insulator on the channel with PET-MAD, 10 runs (247 atoms): 675 to 2,429 s each on 16 vCPUs (AMD EPYC, Intel Xeon).", "r²SCAN relaxation of the stack in our DFT code, 10 runs (247 atoms): 156 to 357 s each on 16 vCPUs (AMD EPYC, Intel Xeon).", "melt, quench and vibrations of the glass with PET-MAD, on its energy's gradient, 6 runs (124 atoms): 4,601 to 4,819 s each on 4 vCPUs (AMD EPYC).", "r²SCAN relaxation of the glass in our DFT code, 6 runs (124 atoms): 85 to 219 s each on 16 vCPUs (AMD EPYC, Intel Xeon).", "levels of the glass in our DFT code, once with HSE06 and twice with dielectric-dependent PBE0, 6 runs (124 atoms): 155 to 206 s each on 16 vCPUs (AMD EPYC)."]}